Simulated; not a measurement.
{"molecule": "CoCp(N2)", "what": "How (cyclopentadienyl)(dinitrogen)cobalt ionises, takes up an electron and breaks into ions, in the gas", "formula": "C5H5CoN2", "ligands": {"Cp": "cyclopentadienyl", "N2": "dinitrogen"}, "about": "Each species is calculated as one molecule in vacuum, in its lowest form found. Molecules are chosen to fill series, and some have never been made.", "series": ["The ions of MCp(N2), in the gas", "The ions of CoCpL (L neutral), in the gas", "Ions by the loss of Cp from MCp(N2), in the gas", "Ions by the loss of Cp from CoCpL (L neutral), in the gas", "Ions by the loss of N2 from MCp(N2), in the gas", "Ions by the loss of L from CoCpL (L neutral), in the gas"], "method": {"program": "PySCF 2.15.1, with density fitting. Our own code converges most of its orbitals, by direct minimisation, moves the atoms, and does some of its sums in a faster order.", "structures": "Relaxed in ωB97X-D3(BJ) and def2-TZVP (def2-SVP on C and H past 12 atoms), with core potentials beyond Kr, and with diffuse s and p functions for an anion. Differences of its forces gave the harmonic vibrations. Hirshfeld's charges and spins rest on spherical, spin-restricted Hartree–Fock atoms in their ground configurations, with fractional fillings.", "search": "A neutral's shapes, conformers and spins were searched with the learned potential OrbMol-v2, and then with DFT. Each ion was relaxed in its likely spins, first in def2-SVP, from the neutral's structure, from forms that the potential proposed and, with up to 8 atoms, from stretched and bent ones. It's the lowest form that any start reached, even if its bonds changed. Other isomers weren't searched for, and may lie lower.", "energies": "Differences of single points on those structures, with all electrons and scalar relativity (X2C), in x2c-TZVPPall with diffuse s, p and d functions (on H, x2c-TZVPall with a diffuse s). Each electronic state is the lowest found in ωB97X-D3(BJ), and the other methods start from it. Open shells are unrestricted, and so is a singlet where that was found to lower it. The main method is ωB97M-V, whose VV10 term is added after convergence, and B2GP-PLYP is a double hybrid. Each species has the spin that is lowest in ωB97M-V, unless all three other functionals put another lower. PBE0, and r²SCAN more so, tend to spread a hole or an extra electron too widely, which makes such ions too stable. An anion counts only if it holds its electron, in ωB97M-V and at its own structure, since the energy of one that doesn't depends on the basis.", "CCSD(T)": "On BHandHLYP's determinant of the same state, in x2c-QZVPPall with diffuse s to f functions (on H, x2c-TZVPPall with diffuse s and p). The empty orbitals are cut to the natural ones with fillings over about 10⁻⁴, and MP2 adds the rest. The valence is correlated, with the outer core of groups 1 to 12 and the filled d shell of groups 13 and 14. It isn't extrapolated to a complete basis.", "shared_terms": "Every method's value includes the same spin–orbit shift, from two-component X2C with Boettger's screening, in a split-valence basis, with 30% exact and 70% non-collinear Slater exchange, whose spin part is scaled where a transition metal's spin would otherwise change. In tests that scaling itself lowered a state by up to 0.14 eV (2% of an ionisation energy), and which states had it isn't recorded. The shift can also miss much of a degenerate level's lowering, which matters most in small radicals of heavy metals. Adiabatic values and thresholds are for 0 K, with the same unscaled zero-point energies. Vertical ones have none. An affinity is positive where the anion lies below the neutral.", "neutrals_whose_search_was_refined_in_PBE0-D3(BJ)_in_dft": ["CoCp(N2)", "Cp", "CoCp", "N2"]}, "checks_against_measurements": ["On 24 measured vertical ionisation energies of transition metals' compounds (d⁰ and d¹⁰ halides and oxides, metallocenes and two carbonyls), ωB97M-V is off by a mean of 0.22 eV (2.3%), which passes the limit of 5% that was set beforehand, as do its trends. Its mean signed error is -0.7%, and its largest is 0.64 eV. Its differences between related molecules are 32% off, and 27 of the 30 that are clearly not zero have the right sign. The other methods' mean errors are PBE0-D3(BJ) 3.5% on 24, r²SCAN-D4 4.2% on 24, B2GP-PLYP-D3(BJ) 4.2% on 24, CCSD(T) 1.6% on 16.", "On 23 measured adiabatic ionisation energies of transition metals' compounds (small oxides, carbonyls, Cp compounds and three monofluorides), ωB97M-V is off by a mean of 0.22 eV (2.9%), which passes the limit of 5% that was set beforehand, as do its trends. It had no case like this one, so this counts as unchecked.", "On 36 measured adiabatic electron affinities of transition metals' compounds (mostly oxides and carbonyls, with only two halides), ωB97M-V is off by a mean of 0.20 eV (9.8%), which passes the limit of 12% that was set beforehand, as do its trends. It had no case like this one, so this counts as unchecked.", "On 14 measured vertical detachment energies (two thirds of them of metal halides' closed-shell anions), ωB97M-V is off by a mean of 0.13 eV (2.7%), but that is too few to judge. It gave no value for 1 more. Its mean signed error is -2.0%, and its largest is 0.22 eV. Its differences between related molecules are 17% off, and 5 of the 5 that are clearly not zero have the right sign. The other methods' mean errors are PBE0-D3(BJ) 11.1% on 14, r²SCAN-D4 15.0% on 14, B2GP-PLYP-D3(BJ) 5.4% on 14, CCSD(T) 1.2% on 14.", "On 16 measured thresholds of dissociative ionisation (of halomethanes, three hydrides and three carbonyls), ωB97M-V is off by a mean of 0.25 eV (2.1%), which passes the limit of 3% that was set beforehand, as do its trends. It had no case like this one, so this counts as unchecked.", "Vertical affinities and the other thresholds have no check of their own."], "check_of_the_search": "120 of these molecules, of up to 25 atoms, were drawn at random and calculated again from other starts, with twice the search. Of 63 main-group ones, 59 kept their ionisation energies and adiabatic affinity within 0.05 eV (about 0.5% of an ionisation energy), and in 1 a value changed by over 0.2 eV or only one search found the ion. Of 57 with a transition metal, 54 kept their ionisation energies and adiabatic affinity within 0.05 eV (about 0.5% of an ionisation energy), and in none a value changed by over 0.2 eV or only one search found the ion.", "check_in_a_second_code": "Psi4 1.11 repeated ωB97M-V's single points for 56 small molecules drawn at random, from its own first guess and with no search for the electronic state. Of 99 adiabatic ionisation energies and affinities, 88 agree within 0.02 eV (about 0.2% of an ionisation energy, or 1% of an affinity), and 9 differ by over 0.1 eV. In 8 of those Psi4's total energies are the higher, as they would be if it stopped in a higher state. The median difference is 0.3 meV. ", "doubts": ["Some of these results are doubtful; see the notes after them."], "ionisation": {"vertical_ionisation_energy": {"eV": {"ωB97M-V": 6.95, "PBE0-D3(BJ)": 6.97, "r²SCAN-D4": 7.21, "B2GP-PLYP-D3(BJ)": 7.49, "CCSD(T)": 7.07}, "agreement": "They agree on its sign, and span 0.54 eV (8% of ωB97M-V's).", "of_which_eV": {"spin–orbit": 0.0}}, "adiabatic_ionisation_energy": {"eV": {"ωB97M-V": 6.77, "PBE0-D3(BJ)": 6.87, "r²SCAN-D4": 7.2, "B2GP-PLYP-D3(BJ)": 7.35, "CCSD(T)": 6.96}, "agreement": "They agree on its sign, and span 0.58 eV (9% of ωB97M-V's).", "of_which_eV": {"zero-point": 0.0, "spin–orbit": 0.0}}, "the_ion's_relaxation_from_the_neutral's_structure_in_ωB97M-V_eV": -0.18, "the_orbital_that_is_emptied_in_ωB97M-V": {"percent_on": {"Co 3d": 94, "C 2p": 4}, "rms_radius_Å": 0.9, "without_that_electron_it_is_a": "quartet"}}, "attachment": {"adiabatic_electron_affinity": {"eV": {"ωB97M-V": 0.37, "PBE0-D3(BJ)": 0.47, "r²SCAN-D4": 0.84, "B2GP-PLYP-D3(BJ)": 0.07, "CCSD(T)": 0.63}, "agreement": "They agree on its sign, and span 0.77 eV (208% of ωB97M-V's).", "of_which_eV": {"zero-point": 0.07, "spin–orbit": 0.0}}, "anion's_vertical_detachment_energy": {"eV": {"ωB97M-V": 0.7, "PBE0-D3(BJ)": 0.73, "r²SCAN-D4": 1.03, "B2GP-PLYP-D3(BJ)": 1.29, "CCSD(T)": 0.89}, "agreement": "They agree on its sign, and span 0.59 eV (84% of ωB97M-V's).", "of_which_eV": {"spin–orbit": 0.0}}, "the_extra_electron's_orbital_in_the_relaxed_anion_in_ωB97M-V": {"percent_on": {"Co 3d": 84, "N 2p": 10}, "rms_radius_Å": 1.2, "without_that_electron_it_is_a": "triplet"}, "notes": ["At the neutral's structure, CoCp(N2)⁻ isn't bound in these calculations, so no vertical affinity is given."]}, "breaking": {"a_threshold_is": "The least energy that an electron has to bring, for two parts at rest in their lowest forms. An ion can appear later than that, since no barrier or rate of breaking is calculated, and attachment happens only at the molecule's resonances, which aren't calculated either. A negative threshold means that the step gives out energy. To break a bond into neutrals or an ion pair, an electron usually has to excite the molecule first, which can take several eV more than the energy given. Only the breaks that are listed were calculated, and another, such as one within a ligand or the loss of H2 or HX, may need less.", "breaks": [{"parts": [{"species": "Co(N2)", "name": "(dinitrogen)cobalt", "spins": {"Co(N2)": "doublet", "Co(N2)⁺": "triplet", "Co(N2)⁻": "triplet"}, "in_ωB97M-V_eV": {"adiabatic ionisation energy": 6.5, "adiabatic electron affinity": 0.56}}, {"species": "Cp", "name": "cyclopentadienyl radical", "spins": {"Cp": "doublet", "Cp⁺": "triplet", "Cp⁻": "singlet"}, "in_ωB97M-V_eV": {"adiabatic ionisation energy": 8.32, "adiabatic electron affinity": 1.78}}], "thresholds": [{"bond dissociation energy at 0 K": "CoCp(N2) → Co(N2) + Cp", "eV": {"ωB97M-V": 3.68, "PBE0-D3(BJ)": 3.69, "r²SCAN-D4": 3.81, "B2GP-PLYP-D3(BJ)": 3.91, "CCSD(T)": 4.15}, "agreement": "They agree on its sign, and span 0.47 eV (13% of ωB97M-V's).", "of_which_eV": {"zero-point": -0.17, "spin–orbit": -0.06}}, {"dissociative ionisation": "e⁻ + CoCp(N2) → Co(N2)⁺ + Cp + 2 e⁻", "eV": {"ωB97M-V": 10.17, "PBE0-D3(BJ)": 10.42, "r²SCAN-D4": 10.99, "B2GP-PLYP-D3(BJ)": 10.51, "CCSD(T)": 10.81}, "agreement": "They agree on its sign, and span 0.82 eV (8% of ωB97M-V's).", "of_which_eV": {"zero-point": -0.17, "spin–orbit": 0.0}, "dissociation_energy_of_CoCp(N2)⁺_into_these_in_ωB97M-V_eV": 3.41}, {"dissociative ionisation": "e⁻ + CoCp(N2) → Co(N2) + Cp⁺ + 2 e⁻", "eV": {"ωB97M-V": 12.0, "PBE0-D3(BJ)": 11.94, "r²SCAN-D4": 12.01, "B2GP-PLYP-D3(BJ)": 12.1, "CCSD(T)": 12.54}, "agreement": "They agree on its sign, and span 0.60 eV (5% of ωB97M-V's).", "of_which_eV": {"zero-point": -0.09, "spin–orbit": -0.06}, "dissociation_energy_of_CoCp(N2)⁺_into_these_in_ωB97M-V_eV": 5.23}, {"dissociative attachment": "e⁻ + CoCp(N2) → Co(N2)⁻ + Cp", "eV": {"ωB97M-V": 3.12, "PBE0-D3(BJ)": 2.93, "r²SCAN-D4": 2.78, "B2GP-PLYP-D3(BJ)": 3.14, "CCSD(T)": 3.16}, "agreement": "They agree on its sign, and span 0.38 eV (12% of ωB97M-V's).", "of_which_eV": {"zero-point": -0.19, "spin–orbit": -0.01}, "dissociation_energy_of_CoCp(N2)⁻_into_these_in_ωB97M-V_eV": 3.48}, {"dissociative attachment": "e⁻ + CoCp(N2) → Co(N2) + Cp⁻", "eV": {"ωB97M-V": 1.9, "PBE0-D3(BJ)": 1.96, "r²SCAN-D4": 2.12, "B2GP-PLYP-D3(BJ)": 2.08, "CCSD(T)": 2.34}, "agreement": "They agree on its sign, and span 0.44 eV (23% of ωB97M-V's).", "of_which_eV": {"zero-point": -0.17, "spin–orbit": -0.06}, "dissociation_energy_of_CoCp(N2)⁻_into_these_in_ωB97M-V_eV": 2.26}, {"ion pair": "e⁻ + CoCp(N2) → Co(N2)⁺ + Cp⁻ + e⁻", "eV": {"ωB97M-V": 8.39, "PBE0-D3(BJ)": 8.69, "r²SCAN-D4": 9.3, "B2GP-PLYP-D3(BJ)": 8.67, "CCSD(T)": 9.0}, "agreement": "They agree on its sign, and span 0.91 eV (11% of ωB97M-V's).", "of_which_eV": {"zero-point": -0.17, "spin–orbit": 0.0}}]}, {"parts": [{"species": "CoCp", "name": "(cyclopentadienyl)cobalt", "spins": {"CoCp": "triplet", "CoCp⁺": "quartet", "CoCp⁻": "quartet"}, "in_ωB97M-V_eV": {"adiabatic ionisation energy": 6.74, "adiabatic electron affinity": 0.65}}, {"species": "N2", "name": "nitrogen", "spins": {"N2": "singlet", "N2⁺": "doublet"}, "in_ωB97M-V_eV": {"adiabatic ionisation energy": 15.95}, "notes": ["No form of N2⁻ was found that holds its electron and lies less than 1 eV above N2, in ωB97X-D3(BJ) and without zero-point energy."]}], "thresholds": [{"bond dissociation energy at 0 K": "CoCp(N2) → CoCp + N2", "eV": {"ωB97M-V": 0.87, "PBE0-D3(BJ)": 1.16, "r²SCAN-D4": 1.59, "B2GP-PLYP-D3(BJ)": 1.2, "CCSD(T)": 1.08}, "agreement": "They agree on its sign, and span 0.72 eV (83% of ωB97M-V's).", "of_which_eV": {"zero-point": -0.12, "spin–orbit": 0.0}}, {"dissociative ionisation": "e⁻ + CoCp(N2) → CoCp⁺ + N2 + 2 e⁻", "eV": {"ωB97M-V": 7.61, "PBE0-D3(BJ)": 7.8, "r²SCAN-D4": 8.31, "B2GP-PLYP-D3(BJ)": 8.25, "CCSD(T)": 7.95}, "agreement": "They agree on its sign, and span 0.70 eV (9% of ωB97M-V's).", "of_which_eV": {"zero-point": -0.07, "spin–orbit": 0.0}, "dissociation_energy_of_CoCp(N2)⁺_into_these_in_ωB97M-V_eV": 0.84}, {"dissociative ionisation": "e⁻ + CoCp(N2) → CoCp + N2⁺ + 2 e⁻", "eV": {"ωB97M-V": 16.82, "PBE0-D3(BJ)": 16.89, "r²SCAN-D4": 17.14, "B2GP-PLYP-D3(BJ)": 16.76, "CCSD(T)": 16.63}, "agreement": "They agree on its sign, and span 0.51 eV (3% of ωB97M-V's).", "of_which_eV": {"zero-point": -0.13, "spin–orbit": 0.0}, "dissociation_energy_of_CoCp(N2)⁺_into_these_in_ωB97M-V_eV": 10.06}, {"dissociative attachment": "e⁻ + CoCp(N2) → CoCp⁻ + N2", "eV": {"ωB97M-V": 0.22, "PBE0-D3(BJ)": 0.35, "r²SCAN-D4": 0.59, "B2GP-PLYP-D3(BJ)": 0.42, "CCSD(T)": 0.29}, "agreement": "They agree on its sign, and span 0.37 eV (168% of ωB97M-V's).", "of_which_eV": {"zero-point": -0.18, "spin–orbit": 0.0}, "dissociation_energy_of_CoCp(N2)⁻_into_these_in_ωB97M-V_eV": 0.58}, {"ion pair": "e⁻ + CoCp(N2) → CoCp⁻ + N2⁺ + e⁻", "eV": {"ωB97M-V": 16.17, "PBE0-D3(BJ)": 16.08, "r²SCAN-D4": 16.15, "B2GP-PLYP-D3(BJ)": 15.98, "CCSD(T)": 15.84}, "agreement": "They agree on its sign, and span 0.33 eV (2% of ωB97M-V's).", "of_which_eV": {"zero-point": -0.19, "spin–orbit": 0.0}}]}], "notes": ["In ωB97M-V the lowest dissociative ionisation here is e⁻ + CoCp(N2) → CoCp⁺ + N2 + 2 e⁻, at 7.61 eV. It's the lowest in the other methods too.", "In ωB97M-V the lowest dissociative attachment here is e⁻ + CoCp(N2) → CoCp⁻ + N2, at 0.22 eV. It's the lowest in the other methods too."]}, "structures": [{"species": "CoCp(N2)", "spin": "triplet", "⟨S²⟩_in_ωB97M-V": 2.03, "spins_relaxed": ["singlet", "triplet"], "in_ωB97X-D3(BJ)": {"parts": [{"part": "Co", "count": 1, "Hirshfeld_charge_e": 0.15, "Hirshfeld_spin": 1.87}, {"part": "Cp", "count": 1, "distances_Å": {"Co–C": [2.113, 2.155, 2.155, 2.219, 2.219]}, "Hirshfeld_charge_e": -0.18, "Hirshfeld_spin": 0.13}, {"part": "N2", "count": 1, "distances_Å": {"Co–N": 1.855}, "Hirshfeld_charge_e": 0.02, "Hirshfeld_spin": 0.0}], "angles_degrees": {"Cp–Co–N": [140]}, "zero_point_energy_eV": 2.508, "atoms_Å": "Co 0.000 0.000 0.000; C -0.562 2.071 0.197; C 0.849 2.050 0.035; C 1.140 1.453 -1.229; C -0.091 1.106 -1.847; C -1.156 1.482 -0.966; H -1.102 2.480 1.053; H 1.580 2.428 0.750; H 2.134 1.294 -1.649; H -0.206 0.648 -2.830; H -2.223 1.404 -1.175; N 1.135 -1.211 0.829; N 1.852 -1.890 1.311"}}, {"species": "CoCp(N2)⁺", "spin": "quartet", "⟨S²⟩_in_ωB97M-V": 3.76, "spins_relaxed": ["doublet", "quartet"], "electronic_energies_of_other_low_spins_over_this_one_eV": {"doublet": {"ωB97M-V": 0.34, "PBE0-D3(BJ)": 0.36, "r²SCAN-D4": 0.06, "B2GP-PLYP-D3(BJ)": 0.38, "note": "This is a mixture of spins (⟨S²⟩ is 1.01 in ωB97M-V), so the pure doublet's gap may differ much."}}, "starts_relaxed": {"by the learned potential": 44, "by DFT": 4}, "in_ωB97X-D3(BJ)": {"parts": [{"part": "Co", "count": 1, "Hirshfeld_charge_e": 0.5, "Hirshfeld_spin": 2.52}, {"part": "Cp", "count": 1, "distances_Å": {"Co–C": [2.113, 2.114, 2.184, 2.185, 2.235]}, "Hirshfeld_charge_e": 0.27, "Hirshfeld_spin": 0.44}, {"part": "N2", "count": 1, "distances_Å": {"Co–N": 2.038}, "Hirshfeld_charge_e": 0.23, "Hirshfeld_spin": 0.04}], "angles_degrees": {"Cp–Co–N": [143]}, "zero_point_energy_eV": 2.512, "atoms_Å": "Co 0.000 0.000 0.000; C 0.799 2.012 -0.288; C 0.024 1.574 -1.410; C -1.314 1.352 -0.956; C -1.357 1.654 0.443; C -0.057 2.068 0.848; H 1.860 2.267 -0.304; H 0.382 1.462 -2.435; H -2.159 1.039 -1.572; H -2.237 1.587 1.085; H 0.237 2.360 1.857; N 0.697 -1.317 1.391; N 1.070 -1.999 2.153"}}, {"species": "CoCp(N2)⁻", "spin": "doublet", "⟨S²⟩_in_ωB97M-V": 1.23, "spins_relaxed": ["doublet", "quartet"], "starts_relaxed": {"by the learned potential": 40, "by DFT": 5}, "in_ωB97X-D3(BJ)": {"parts": [{"part": "Co", "count": 1, "Hirshfeld_charge_e": -0.04, "Hirshfeld_spin": 1.49}, {"part": "Cp", "count": 1, "distances_Å": {"Co–C": [2.181, 2.182, 2.318, 2.32, 2.42]}, "Hirshfeld_charge_e": -0.53, "Hirshfeld_spin": 0.04}, {"part": "N2", "count": 1, "distances_Å": {"Co–N": 1.744}, "Hirshfeld_charge_e": -0.43, "Hirshfeld_spin": -0.53}], "angles_degrees": {"Cp–Co–N": [159]}, "zero_point_energy_eV": 2.436, "atoms_Å": "Co 0.000 0.000 0.000; C -0.693 1.407 -1.516; C -1.056 1.896 -0.219; C 0.145 2.269 0.454; C 1.241 2.035 -0.421; C 0.726 1.485 -1.627; H -1.379 1.079 -2.300; H -2.069 2.010 0.170; H 0.209 2.670 1.467; H 2.295 2.193 -0.186; H 1.316 1.177 -2.493; N 0.538 -1.496 0.717; N 0.908 -2.467 1.189"}}], "notes_on_the_results": {"doubts": ["ωB97M-V is 0.64 eV from CCSD(T) for e⁻ + CoCp(N2) → Co(N2)⁺ + Cp + 2 e⁻ (and over 0.35 eV for 4 more thresholds), so the main value is unsure.", "CCSD(T) is unsure, since its triples move it by 0.81 eV for e⁻ + CoCp(N2) → Co(N2)⁺ + Cp + 2 e⁻ (and over 0.6 eV for 2 more thresholds).", "In ωB97M-V, CoCp(N2)⁻ is a mixture of spins (⟨S²⟩ is 1.23, against 0.75 for a pure doublet), and no energy is corrected for that.", "The quartet of Co(N2) lies too close to its doublet to be sure of its spin.", "In ωB97M-V, Co(N2) is a mixture of spins (⟨S²⟩ is 1.52, against 0.75 for a pure doublet), and no energy is corrected for that.", "In the reference determinant of CCSD(T), Co(N2)⁻ is a mixture of spins (⟨S²⟩ is 2.18, against 2.00 for a pure triplet), which makes CCSD(T) and B2GP-PLYP-D3(BJ) less sure.", "CoCp⁻ keeps 1 imaginary mode, of up to 175i cm⁻¹, which pushing the atoms that way didn't remove.", "In the reference determinant of B2GP-PLYP-D3(BJ), CoCp(N2) at the anion's structure is a mixture of spins (⟨S²⟩ is 2.64, against 2.00 for a pure triplet), which makes B2GP-PLYP-D3(BJ) less sure.", "The lowest state of CoCp(N2) at the anion's structure differs from the anion's by more than one electron's orbital, so a spectrum's first strong band may be another's."]}, "run_times": ["ωB97X-D3(BJ) relaxations of a neutral species, with its vibrations, and its single points in four functionals and with spin–orbit coupling, and its ions at that structure, its Hartree–Fock orbitals and its dipole in small fields, in PySCF, 2 runs (11 to 13 atoms): 1,262 to 3,875 s each on 8 vCPUs (AMD EPYC, Intel Xeon).", "CCSD(T) in a quadruple-zeta basis, in PySCF, 5 runs (13 atoms): 3,353 to 9,877 s each on 32 vCPUs (AMD EPYC).", "search over the ions' shapes, conformers and spins, with the learned potential OrbMol-v2, 4 runs (3 to 13 atoms): 22 to 81 s each on 4 vCPUs (AMD EPYC).", "ωB97X-D3(BJ) relaxations of a cation, with its vibrations, and its single points in four functionals and with spin–orbit coupling, in PySCF, 2 runs (11 to 13 atoms): 1,134 to 2,150 s each on 8 vCPUs (AMD EPYC, Intel Xeon).", "ωB97X-D3(BJ) relaxations of an anion, with its vibrations, and its single points in four functionals and with spin–orbit coupling, in PySCF, 2 runs (11 to 13 atoms): 2,614 to 4,052 s each on 8 vCPUs (AMD EPYC, Intel Xeon).", "search over shapes, conformers and spins, with the learned potential OrbMol-v2 (3 atoms): 11 s on 4 vCPUs (AMD EPYC).", "ωB97X-D3(BJ) relaxations of a neutral species, with its vibrations, and its single points in four functionals and with spin–orbit coupling, and its ions at that structure, its Hartree–Fock orbitals and its dipole in small fields, in PySCF, 3 runs (2 to 10 atoms): 27 to 569 s each on 4 vCPUs (AMD EPYC).", "CCSD(T) in a quadruple-zeta basis, in PySCF, 9 runs (3 to 10 atoms): 112 to 487 s each on 8 vCPUs (AMD EPYC, Intel Xeon).", "ωB97X-D3(BJ) relaxations of a cation, with its vibrations, and its single points in four functionals and with spin–orbit coupling, in PySCF, 3 runs (2 to 10 atoms): 27 to 537 s each on 4 vCPUs (AMD EPYC, Intel Xeon).", "ωB97X-D3(BJ) relaxations of an anion, with its vibrations, and its single points in four functionals and with spin–orbit coupling, in PySCF, 2 runs (3 to 10 atoms): 441 to 721 s each on 4 vCPUs (AMD EPYC, Intel Xeon).", "CCSD(T) in a quadruple-zeta basis, in PySCF, 6 runs (11 atoms): 1,539 to 3,947 s each on 16 vCPUs (AMD EPYC, Intel Xeon).", "CCSD(T) in a quadruple-zeta basis, in PySCF, 2 runs (2 atoms): 12 to 13 s each on 4 vCPUs (AMD EPYC).", "ωB97X-D3(BJ) relaxations of an anion, in PySCF (2 atoms): 14 s on 4 vCPUs (AMD EPYC)."]}